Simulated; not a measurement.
{"formula": "SrCaAsI", "space_group": "R3m", "property": "refractive index and optical absorption", "method": {"name": "r²SCAN+rVV10 by independent particles, moved to HSE06's gap, without excitons, local fields, phonons or spin–orbit coupling", "program": "dft", "known_error": "In our tests on 54 crystals with direct gaps over 1.2 eV, it missed the refractive index measured below the gap by 3% on average, while Abbe numbers were about a quarter too high, and absorption near the edge was often only half the measured."}, "notes": ["If p, d or f levels of I form a band edge, spin–orbit coupling mixes them, which can brighten a weak or forbidden transition, though not one that parity forbids, and can shrink the spread between polarisations.", "The onsets share the error of HSE06's gap. In our tests on 150 semiconductors to which it gave 1 to 4 eV, HSE06 missed the measured gap by 0.3 eV on average, and was up to about 1 eV too narrow in ionic ones.", "Coordinates of k are in the reciprocal axes of the conventional cell.", "The remaining notes are on the crystal's structure and ground state.", "The gap in r²SCAN+rVV10 is typically 20 to 30% too narrow, by our tests."], "values": {"refractive_index_at_long_wavelengths": 2.37, "electronic_permittivity": 5.6, "refractive_index_at_589_nm": 2.62, "refractive_index_at_589_nm_by_polarisation": {"across c": 2.65, "along c": 2.58}, "birefringence_at_long_wavelengths": 0.009, "birefringence_at_589_nm": 0.064, "abbe_number": null, "onset_of_direct_absorption_at_1_per_μm_eV": 2.43, "onset_above_band_gap_eV": 0.29, "onset_of_direct_absorption_at_10_per_μm_eV": 2.8, "direct_absorption_at_589_nm_per_μm": 0, "efficiency_of_an_ideal_solar_cell_0.5_μm_thick_by_direct_absorption_percent": 11.8}, "structure": {"cell": {"a": 4.475, "c": 22.756}, "sites": [["Sr", "3a", 0, 0, 0], ["Ca", "3a", 0, 0, 0.4649], ["As", "3a", 0, 0, 0.7379], ["I", "3a", 0, 0, 0.2302]], "relaxed_in": "r²SCAN+rVV10", "starting_structure": "a calculated one from the Open Quantum Materials Database"}, "ground_state": {"method": "r²SCAN+rVV10", "program": "dft", "energy_above_hull_meV_per_atom": 6, "magnetic_order": "none"}, "notes_on_the_results": {"notes": ["Every transition is moved up by 0.43 eV, which makes the least direct gap 2.42 eV, as in HSE06. The band gap in HSE06 is 2.15 eV, and without phonons nothing is absorbed between the two.", "The transition across r²SCAN+rVV10's least direct gap, at the zone-boundary point k = (0, 0.5, 1), is weak: its Kane energy 2|p|²/m is 0.80 eV, as a mean over polarisations (1.2 across c and 0.00 along c). The first transition at that point whose mean Kane energy is 1 eV or more lies 1.66 eV higher.", "Some polarisation reaches 1 per μm at 2.42 eV, and at 2.57 eV all of them do, a spread of 0.15 eV. By axis, it is first reached at 2.42 eV across c and 2.57 eV along c.", "Up to 9 eV, the mean ε₂, smoothed by 0.1 eV, has peaks of 7.7 at 4.2 eV, 6.0 at 5.7 eV, 6.4 at 7.1 eV and 5.3 at 8.4 eV.", "The mean index rises by 0.3684 from 656 to 486 nm, for an Abbe number of 4.4, which doesn't count, since the crystal absorbs at or near those wavelengths.", "Sunlight (AM1.5G) offers 11.6 mA/cm² above the band gap of 2.15 eV, of which a film 500 nm thick on a mirror, with no reflection at its front, absorbs 7.0 by direct transitions. With only the radiative loss of a perfect absorber with that gap, a film's efficiency would be 11.8%.", "Spin–orbit coupling, which is left out, narrows the band gap by 0.10 eV, but hardly changes the least direct one."]}, "run_times": {"this_property": ["HSE06 single point with band energies (4 atoms, 64 k-points, bands at 3 k-points): 26 s on 16 vCPUs (Intel Xeon).", "r²SCAN+rVV10 single point with independent-particle optics (4 atoms, 196 k-points, 60 bands, k·p interpolation between the k-points): 36 s on 4 vCPUs (Intel Xeon).", "r²SCAN+rVV10 single point with independent-particle optics (4 atoms, 196 k-points, 1 k-point for the optics, 19 empty bands): 27 s on 4 vCPUs (Intel Xeon).", "Together these used 11 vCPU-minutes."]}}